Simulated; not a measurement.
{"material": "amorphous SiO₂/largely crystalline HfO₂ with an oxide layer of 75% Ba and 25% Yb", "family": "dipole layers between amorphous silica and largely crystalline hafnia", "design": {"dopant": "Yb", "codopant": "Ba", "share": 75}, "added_cations_1e14_per_cm2": {"Ba": 5.44, "Yb": 1.81}, "method": "Learned potentials made this structure. NEP89 quenched the two films, and PET-MAD relaxed them, and then, with every mass set to 25 u, melted the middle of the stack at 5000 K, held it at 3200 K for 4.5 ps, cooled it to 1400 K in 9 ps and then to 100 K, and relaxed it. r²SCAN in VASP at 420 eV (PAW, Γ point, dipole correction) then relaxed it for up to 12 steps, towards 0.12 eV/Å. Atoms tagged 0 stayed where the potentials put them, and those tagged 2 moved as one body. A threshold shift is the vacuum step of a blank, which is the same stack with a layer of HfO₂, less this stack's. The learned potential is poor for open 4f shells, so it melted Lu in place of Yb, and only the DFT relaxation tells the two apart. There Yb is trivalent, with its 4f electrons held in the core, so their levels are left out of the gap. Our DFT code has no PAW file of Eu, Gd or Yb with 4f in the core, so VASP calculated these cells. The undoped ones are our DFT code's.", "check_against_measurements": "This method missed its check: for six elements, differences between mean shifts were 0.32 V off, where 0.25 was allowed and predicting no change gives 0.44. That supports a large change's direction, and not its size. The other quantities are unchecked. No measured shift was compared for Ba. No measured shift was compared for Yb.", "limits": "There is no silicon channel, gate metal or fixed charge, and the layer was put at the interface by hand. The potentials have no explicit long-range electrostatics. PET-MAD's energies favour large dipoles more than r²SCAN's do, so it probably exaggerates differences between layers. The slab's free faces can set its gap. The melt's height is fixed by an assumed volume for each oxide, which the added thickness mostly repeats.", "note": "This is one small glass. Its step scatters from glass to glass by 0.6 to 1.2 V, depending on the layer, so only the mean of many is a prediction. A state's shares are of its weight inside VASP's PAW spheres, and another division would give other shares.", "zero_of_the_shifts": "The blank only adds HfO₂ to HfO₂, which should shift nothing, yet its vacuum step lies 0.26 ± 0.05 V from that of the stack with no layer, for an unknown cause. So the zero of these shifts is unsure by about that much, and those from the blank were mostly more negative than the measured ones.", "threshold_shift_of_all_cells_V": {"mean": -1.179, "standard_error": 0.086, "cells": 127, "mean_from_the_stack_with_no_layer": -0.911}, "r2SCAN": {"vacuum_step_hafnia_less_silica_eV": 1.055, "slab_gap_eV": 3.132, "highest_filled_state_shares": {"Si": 0.0, "O": 0.94, "Hf": 0.06, "Yb": 0.0, "Ba": 0.0}, "lowest_empty_state_shares": {"Si": 0.3, "O": 0.6, "Hf": 0.03, "Yb": 0.01, "Ba": 0.06}, "threshold_shift_V": -3.077, "largest_force_left_eV_per_angstrom": 0.1, "dopants": {"Ba": {"effective_coordination_number": 5.55, "oxygen_bond_angstrom": 2.721, "share_of_its_oxygens_on_Si": 0.39, "share_of_its_oxygens_on_Hf": 0.71}, "Yb": {"effective_coordination_number": 4.74, "oxygen_bond_angstrom": 2.185, "share_of_its_oxygens_on_Si": 0.2, "share_of_its_oxygens_on_Hf": 0.9}}, "Si_O_Si_bridges": 43, "oxygens_on_one_Si": 10, "O_O_bonds": 0}, "structure_from_the_learned_potentials": {"cell_angstrom": [10.5, 10.5, 30.0], "elements": "Si O O Si O O Si O O O O O O O O O O O Si Si O Si O O O O Si Si O O Si O O Si Si O Si O Si Si O O O O Si Si O O O O O O O Si Si O O O Si Si Si O O Si O O O Si O O O Si O Hf Hf O Hf O O O Hf O O Hf O O O O O O Hf Hf Hf O O O O Hf O Hf Hf O O Hf Hf O O Hf O Hf Hf O Hf O Hf O Hf O O O O O Hf O O Hf O O O Hf O O O O O O O O O O O Hf O Hf O O O Yb O Ba O Ba O O Ba O O Ba Ba Ba Yb", "tags": "11011001011100100110111101100100010001010000011110010010001101101000101011122212211221222112121122221112122112222112111122112212112121122122111211111111111111111", "positions_angstrom": [[5.162, 9.361, 11.249], [3.709, 6.613, 10.048], [6.627, 9.704, 5.632], [9.237, 1.894, 11.973], [8.632, 5.93, 12.173], [6.718, 4.893, 7.826], [4.509, 2.993, 8.539], [5.85, 2.956, 9.457], [7.6, 8.615, 7.923], [1.598, 2.427, 10.959], [6.042, 6.257, 11.576], [7.766, 1.314, 12.156], [5.556, 5.339, 5.488], [1.045, 4.351, 6.149], [4.116, 9.938, 10.155], [8.348, 3.036, 8.489], [1.243, 9.675, 5.762], [7.573, 4.517, 10.447], [9.865, 4.778, 12.133], [0.204, 8.68, 6.539], [4.471, 8.108, 12.03], [6.686, 0.751, 13.29], [2.613, 0.648, 12.516], [0.57, 7.961, 10.728], [4.457, 6.346, 7.608], [9.34, 3.366, 12.706], [4.365, 6.517, 11.557], [7.862, 9.688, 6.708], [9.864, 2.401, 6.452], [0.018, 4.547, 10.643], [4.021, 10.445, 8.648], [7.293, 3.114, 6.04], [2.915, 6.08, 5.515], [0.411, 3.079, 10.027], [3.371, 5.82, 8.671], [4.822, 3.277, 6.959], [7.117, 3.914, 9.069], [9.054, 9.482, 9.973], [1.555, 5.878, 6.405], [7.507, 6.02, 10.994], [3.652, 4.265, 9.088], [3.831, 10.454, 5.528], [1.917, 5.953, 7.986], [3.85, 1.557, 8.738], [6.113, 4.17, 6.487], [1.34, 0.889, 11.622], [6.494, 9.004, 10.408], [7.589, 9.897, 17.034], [5.531, 10.465, 12.356], [1.891, 1.73, 6.381], [5.171, 9.845, 7.666], [0.38, 5.572, 13.07], [8.015, 0.734, 7.197], [0.844, 2.901, 6.885], [6.32, 8.92, 17.078], [9.223, 9.119, 6.03], [2.683, 10.059, 7.813], [0.941, 3.118, 8.499], [0.165, 9.18, 9.763], [7.782, 8.599, 9.525], [2.395, 0.167, 6.326], [3.719, 5.38, 12.434], [7.41, 10.234, 14.271], [8.362, 2.306, 7.018], [1.03, 10.457, 10.307], [4.749, 7.971, 5.609], [0.517, 7.113, 6.147], [4.431, 6.442, 5.994], [8.008, 7.026, 9.87], [0.293, 8.938, 8.146], [9.633, 2.132, 10.406], [5.069, 9.499, 6.067], [7.834, 7.739, 19.627], [3.884, 5.434, 20.213], [1.546, 1.466, 17.161], [3.789, 9.082, 22.692], [4.907, 7.334, 22.981], [6.272, 0.331, 24.454], [2.339, 6.859, 19.877], [3.788, 5.588, 22.693], [4.904, 0.333, 22.978], [0.815, 3.212, 16.406], [9.493, 8.641, 13.536], [7.57, 9.076, 24.082], [3.789, 2.085, 22.691], [10.174, 7.318, 20.92], [9.04, 5.58, 22.693], [6.316, 2.077, 22.495], [8.714, 0.327, 24.504], [5.277, 8.682, 15.855], [9.484, 3.393, 17.35], [2.322, 9.081, 24.086], [4.07, 0.513, 18.798], [3.465, 3.835, 24.505], [9.244, 7.85, 16.049], [5.825, 1.427, 18.228], [8.714, 3.825, 24.503], [4.904, 3.836, 22.979], [8.719, 7.329, 24.51], [7.567, 2.076, 24.08], [9.445, 9.114, 20.263], [2.567, 1.656, 19.393], [5.384, 9.143, 18.407], [2.319, 2.083, 24.081], [4.728, 6.671, 16.893], [1.023, 3.833, 24.455], [9.041, 9.076, 22.692], [7.708, 1.11, 18.398], [10.132, 8.758, 18.483], [10.158, 7.328, 22.984], [10.154, 3.828, 22.98], [1.07, 9.072, 22.502], [7.569, 5.578, 24.082], [4.749, 5.43, 18.429], [6.146, 8.872, 20.35], [3.471, 7.335, 24.512], [0.946, 2.202, 20.376], [5.06, 7.221, 20.806], [5.013, 4.017, 20.907], [7.759, 10.282, 19.966], [6.318, 9.075, 22.498], [6.277, 7.329, 24.455], [0.373, 7.617, 12.702], [8.202, 2.93, 18.923], [6.273, 3.832, 24.453], [2.319, 5.584, 24.085], [10.4, 0.382, 20.82], [1.066, 2.077, 22.497], [0.045, 6.024, 18.468], [8.861, 7.017, 17.75], [6.317, 5.578, 22.497], [4.868, 10.46, 20.62], [1.067, 5.577, 22.499], [10.221, 3.865, 20.818], [3.495, 1.537, 16.783], [3.465, 0.334, 24.504], [9.039, 2.076, 22.689], [8.492, 1.877, 16.569], [1.028, 7.328, 24.46], [1.023, 0.333, 24.454], [6.792, 7.327, 17.166], [0.756, 5.632, 20.314], [2.597, 9.863, 18.074], [10.155, 0.327, 22.98], [4.884, 5.459, 15.453], [2.214, 4.215, 20.184], [1.894, 7.836, 13.775], [1.666, 8.018, 18.241], [5.833, 1.984, 13.87], [7.38, 4.865, 20.296], [0.077, 1.978, 18.565], [3.1, 9.793, 14.776], [2.816, 7.126, 16.713], [0.724, 0.18, 15.918], [2.212, 5.398, 14.872], [8.465, 5.107, 17.107], [10.448, 0.954, 12.531], [5.642, 3.049, 16.226], [4.197, 2.737, 11.989], [7.255, 7.392, 14.296], [9.302, 9.893, 15.374]]}, "structure_after_r2SCAN": {"cell_angstrom": [10.5, 10.5, 30.0], "elements": "Si O O Si O O Si O O O O O O O O O O O Si Si O Si O O O O Si Si O O Si O O Si Si O Si O Si Si O O O O Si Si O O O O O O O Si Si O O O Si Si Si O O Si O O O Si O O O Si O Hf Hf O Hf O O O Hf O O Hf O O O O O O Hf Hf Hf O O O O Hf O Hf Hf O O Hf Hf O O Hf O Hf Hf O Hf O Hf O Hf O O O O O Hf O O Hf O O O Hf O O O O O O O O O O O Hf O Hf O O O Yb O Ba O Ba O O Ba O O Ba Ba Ba Yb", "tags": "11011001011100100110111101100100010001010000011110010010001101101000101011122212211221222112121122221112122112222112111122112212112121122122111211111111111111111", "positions_angstrom": [[5.226, 9.377, 11.249], [3.704, 6.619, 10.038], [6.627, 9.704, 5.632], [9.273, 2.03, 11.974], [8.672, 5.976, 12.152], [6.718, 4.893, 7.826], [4.509, 2.993, 8.539], [5.85, 2.964, 9.455], [7.6, 8.615, 7.923], [1.661, 2.474, 10.959], [6.061, 6.243, 11.455], [7.777, 1.499, 12.094], [5.556, 5.339, 5.488], [1.045, 4.351, 6.149], [4.172, 9.952, 10.152], [8.348, 3.036, 8.489], [1.243, 9.675, 5.762], [7.638, 4.521, 10.418], [9.969, 4.908, 12.158], [0.204, 8.68, 6.539], [4.541, 8.114, 11.991], [6.803, 0.804, 13.259], [2.642, 0.648, 12.494], [0.722, 7.994, 10.673], [4.457, 6.346, 7.608], [9.431, 3.492, 12.724], [4.413, 6.53, 11.534], [7.862, 9.688, 6.708], [9.864, 2.401, 6.452], [0.138, 4.645, 10.669], [4.021, 10.445, 8.648], [7.293, 3.114, 6.04], [2.915, 6.08, 5.515], [0.479, 3.162, 10.05], [3.371, 5.82, 8.671], [4.822, 3.277, 6.959], [7.117, 3.914, 9.069], [9.098, 9.468, 9.976], [1.555, 5.878, 6.405], [7.555, 6.021, 10.969], [3.652, 4.265, 9.088], [3.831, 10.454, 5.528], [1.917, 5.953, 7.986], [3.85, 1.557, 8.738], [6.113, 4.17, 6.487], [1.363, 0.943, 11.624], [6.545, 9.014, 10.388], [7.976, 10.161, 16.915], [5.648, 10.467, 12.352], [1.891, 1.73, 6.381], [5.171, 9.845, 7.666], [0.463, 5.724, 13.105], [8.015, 0.734, 7.197], [0.844, 2.901, 6.885], [6.721, 9.164, 16.983], [9.223, 9.119, 6.03], [2.683, 10.059, 7.813], [0.941, 3.118, 8.499], [0.212, 9.208, 9.766], [7.827, 8.59, 9.523], [2.395, 0.167, 6.326], [3.777, 5.382, 12.412], [7.707, 10.35, 14.148], [8.362, 2.306, 7.018], [1.016, 10.529, 10.298], [4.749, 7.971, 5.609], [0.517, 7.113, 6.147], [4.431, 6.442, 5.994], [8.072, 7.02, 9.839], [0.293, 8.938, 8.146], [9.678, 2.257, 10.411], [5.069, 9.499, 6.067], [8.266, 8.036, 19.519], [4.323, 5.71, 20.086], [1.929, 1.747, 17.081], [4.239, 9.379, 22.548], [5.357, 7.631, 22.837], [6.722, 0.628, 24.31], [2.786, 7.125, 19.781], [4.238, 5.884, 22.549], [5.354, 0.63, 22.835], [1.181, 3.46, 16.247], [9.903, 8.849, 13.473], [8.02, 9.373, 23.938], [4.239, 2.382, 22.547], [10.616, 7.614, 20.782], [9.49, 5.877, 22.549], [6.766, 2.374, 22.351], [9.164, 0.624, 24.36], [5.674, 8.898, 15.764], [9.85, 3.637, 17.193], [2.772, 9.378, 23.942], [4.467, 0.754, 18.68], [3.915, 4.131, 24.361], [9.649, 8.169, 15.979], [6.192, 1.659, 18.083], [9.164, 4.122, 24.359], [5.354, 4.132, 22.835], [9.169, 7.625, 24.366], [8.017, 2.373, 23.936], [9.869, 9.423, 20.172], [2.911, 1.877, 19.194], [5.796, 9.407, 18.306], [2.769, 2.38, 23.937], [5.126, 6.934, 16.764], [1.473, 4.13, 24.311], [9.491, 9.373, 22.548], [8.074, 1.371, 18.26], [10.556, 9.073, 18.393], [10.608, 7.625, 22.84], [10.604, 4.125, 22.836], [1.52, 9.368, 22.358], [8.019, 5.874, 23.938], [5.151, 5.692, 18.283], [6.568, 9.162, 20.238], [3.921, 7.632, 24.368], [1.361, 2.52, 20.251], [5.504, 7.51, 20.664], [5.459, 4.312, 20.763], [8.179, 10.568, 19.818], [6.768, 9.371, 22.354], [6.727, 7.625, 24.311], [0.697, 7.728, 12.675], [8.527, 3.212, 18.716], [6.723, 4.128, 24.309], [2.769, 5.88, 23.941], [10.824, 0.685, 20.674], [1.516, 2.374, 22.353], [0.517, 6.391, 18.361], [9.297, 7.338, 17.686], [6.767, 5.875, 22.353], [5.269, 10.732, 20.479], [1.517, 5.874, 22.355], [10.644, 4.171, 20.681], [3.843, 1.852, 16.631], [3.915, 0.631, 24.36], [9.489, 2.372, 22.545], [8.871, 2.103, 16.411], [1.478, 7.624, 24.316], [1.473, 0.63, 24.31], [7.212, 7.575, 17.081], [1.2, 5.922, 20.206], [3.059, 10.088, 17.879], [10.605, 0.624, 22.836], [5.313, 5.752, 15.308], [2.642, 4.484, 20.042], [2.242, 7.905, 13.7], [2.073, 8.26, 18.155], [5.894, 1.968, 13.895], [7.836, 5.154, 20.189], [0.459, 2.354, 18.45], [3.375, 9.897, 14.842], [3.217, 7.381, 16.599], [1.081, 0.443, 15.862], [2.507, 5.552, 14.892], [8.965, 5.426, 16.985], [10.474, 1.076, 12.537], [5.971, 3.313, 16.15], [4.242, 2.739, 12.085], [7.705, 7.533, 14.32], [9.657, 10.198, 15.281]]}, "run_times": ["melt and quench of 2 cells with the learned potential PET-MAD, 64 runs (161 atoms): 2,278 to 5,481 s each on 4 vCPUs (AMD EPYC, Intel Xeon).", "r²SCAN relaxation in VASP, 127 runs (161 atoms): 1,347 to 9,140 s each on 16 vCPUs (AMD EPYC, Intel Xeon).", "HSE06 single point in VASP, 4 runs (161 atoms): 1,898 to 2,344 s each on 16 vCPUs (AMD EPYC)."]}